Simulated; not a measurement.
{"material": "amorphous In₀.₇Ti₀.₃O₁.₆₅ on GaN", "family": "amorphous insulators on GaN and silicon carbide", "design": {"channel": "GaN", "host": "In", "guest": "Ti", "share": 0.3, "nitrogen": 0}, "what": "one periodic stack of amorphous In₀.₇Ti₀.₃O₁.₆₅ and GaN(0001), with two interfaces", "formula": "Ga120In30Ti13H18N120O80", "method": "Quenched from the melt with the learned potential PET-MAD, and partly relaxed in r²SCAN with the channel's inner planes held. The barriers use this stack's line-up, HSE06 edges for the channel, and dielectric-dependent PBE0 edges for the vibrating glass. The channel is two mirrored halves, whose backs are capped with hydrogen and face each other across a gap.", "check_against_measurements": {"summary": "Barriers for holes were compared with 18 photoemission values from three groups, mostly of simple oxides on GaN. A change of insulator within one group's values was 0.63 eV off, against 1.03 eV for predicting no change, but among the metal oxides alone it was hardly better than predicting no change. Barriers for electrons failed the same check (1.6 eV off, no better than no change), and oxynitrides, the interface's own dipole and the other properties are unchecked.", "properties": {"barrier for holes": {"bar": "missed, with an error in a change of 0.63 eV, where 0.5 was allowed and predicting no change gives 1.03", "least_change_taken_as_resolved": "0.65 eV"}}, "failed": {"barrier for electrons": "an error in a change of 1.63 eV, against a bar of 0.50 and 1.60 for predicting no change"}}, "known_limit": "Against 12 measured cases on GaN and SiC, ten of this method's conduction edges were within about 0.8 eV, as often high as low. MgO's was about 3 eV too low, and that of an oxide of Al and Ti 1.5 eV too high. So a change in the barrier for electrons between insulators was no better than predicting none.", "caveats": ["By our own rule, a cell is partly crystallised if its cations' strongest Bragg peak is over half a perfect crystal's. Glassy ones have 0.15 to 0.4 of it, and some lie between.", "The hybrid's gaps of these glasses can miss those of real films by about 2 eV either way. Silica's is 9.9 eV against a measured 8.9 (Afanas'ev and Stesmans, 2000), and MgO's barriers on GaN are 2.3 eV for holes and 0.1 for electrons, against a measured 1.2 and 2.8 (Supardan and colleagues, 2019)."], "quench_ps": 13.8, "partly_crystallised": false, "strongest_bragg_peak_of_the_cations": 0.209, "barriers_ev": {"electrons": -0.611, "holes": 1.089}, "r2scan_gap_at_one_k_point_ev": 1.848, "largest_force_left_ev_angstrom": 0.973, "structure_from_learned_potential": {"lattice_angstrom": [[9.567, 5.524, 0.0], [-9.567, 5.524, 0.0], [0.0, 0.0, 46.358]], "sites_fractional": [["Ga", 0.9999, 0.4942, 0.6049], ["Ga", 0.1633, 0.8303, 0.6048], ["Ga", 0.9973, 0.9943, 0.6079], ["Ga", 0.1656, 0.3305, 0.6038], ["Ga", 0.3344, 0.6638, 0.6049], ["Ga", 0.3313, 0.1638, 0.6051], ["Ga", 0.4976, 0.4958, 0.6048], ["Ga", 0.6661, 0.8305, 0.6061], ["Ga", 0.5004, 0.9964, 0.6046], ["Ga", 0.6626, 0.3291, 0.6055], ["Ga", 0.8323, 0.6636, 0.6059], ["Ga", 0.8368, 0.1656, 0.6053], ["N", 0.1666, 0.6639, 0.592], ["N", 0.3325, 0.9969, 0.5912], ["N", 0.162, 0.1608, 0.5922], ["N", 0.3329, 0.4968, 0.5905], ["N", 0.501, 0.8299, 0.5911], ["N", 0.4974, 0.3303, 0.5909], ["N", 0.6655, 0.6634, 0.5922], ["N", 0.8326, 0.9961, 0.5921], ["N", 0.6687, 0.1648, 0.592], ["N", 0.8324, 0.4974, 0.5919], ["N", 0.9964, 0.8299, 0.5915], ["N", 0.0003, 0.33, 0.5901], ["Ga", 0.1668, 0.6663, 0.5496], ["Ga", 0.3333, 0.9997, 0.5494], ["Ga", 0.1655, 0.1652, 0.5498], ["Ga", 0.3335, 0.4997, 0.5489], ["Ga", 0.5005, 0.8329, 0.5493], ["Ga", 0.4997, 0.3329, 0.5492], ["Ga", 0.6667, 0.6665, 0.5497], ["Ga", 0.8336, 0.9994, 0.55], ["Ga", 0.6674, 0.1667, 0.5496], ["Ga", 0.8332, 0.4999, 0.5497], ["Ga", 0.9993, 0.8333, 0.5496], ["Ga", 0.9999, 0.3328, 0.5488], ["N", 0.0, 0.5, 0.5354], ["N", 0.1667, 0.8333, 0.5354], ["N", 0.0, 0.0, 0.5354], ["N", 0.1667, 0.3333, 0.5354], ["N", 0.3333, 0.6667, 0.5354], ["N", 0.3333, 0.1667, 0.5354], ["N", 0.5, 0.5, 0.5354], ["N", 0.6667, 0.8333, 0.5354], ["N", 0.5, 0.0, 0.5354], ["N", 0.6667, 0.3333, 0.5354], ["N", 0.8333, 0.6667, 0.5354], ["N", 0.8333, 0.1667, 0.5354], ["Ga", 0.0, 0.5, 0.4932], ["Ga", 0.1667, 0.8333, 0.4932], ["Ga", 0.0, 0.0, 0.4932], ["Ga", 0.1667, 0.3333, 0.4932], ["Ga", 0.3333, 0.6667, 0.4932], ["Ga", 0.3333, 0.1667, 0.4932], ["Ga", 0.5, 0.5, 0.4932], ["Ga", 0.6667, 0.8333, 0.4932], ["Ga", 0.5, 0.0, 0.4932], ["Ga", 0.6667, 0.3333, 0.4932], ["Ga", 0.8333, 0.6667, 0.4932], ["Ga", 0.8333, 0.1667, 0.4932], ["N", 0.1667, 0.6667, 0.4794], ["N", 0.3333, 1.0, 0.4794], ["N", 0.1667, 0.1667, 0.4794], ["N", 0.3333, 0.5, 0.4794], ["N", 0.5, 0.8333, 0.4794], ["N", 0.5, 0.3333, 0.4794], ["N", 0.6667, 0.6667, 0.4794], ["N", 0.8333, 1.0, 0.4794], ["N", 0.6667, 0.1667, 0.4794], ["N", 0.8333, 0.5, 0.4794], ["N", 0.0, 0.8333, 0.4794], ["N", 1.0, 0.3333, 0.4794], ["Ga", 0.1667, 0.6667, 0.4372], ["Ga", 0.3333, 1.0, 0.4372], ["Ga", 0.1667, 0.1667, 0.4372], ["Ga", 0.3333, 0.5, 0.4372], ["Ga", 0.5, 0.8333, 0.4372], ["Ga", 0.5, 0.3333, 0.4372], ["Ga", 0.6667, 0.6667, 0.4372], ["Ga", 0.8333, 1.0, 0.4372], ["Ga", 0.6667, 0.1667, 0.4372], ["Ga", 0.8333, 0.5, 0.4372], ["Ga", 0.0, 0.8333, 0.4372], ["Ga", 1.0, 0.3333, 0.4372], ["N", 0.0, 0.5, 0.4234], ["N", 0.1667, 0.8333, 0.4234], ["N", 0.0, 0.0, 0.4234], ["N", 0.1667, 0.3333, 0.4234], ["N", 0.3333, 0.6667, 0.4234], ["N", 0.3333, 0.1667, 0.4234], ["N", 0.5, 0.5, 0.4234], ["N", 0.6667, 0.8333, 0.4234], ["N", 0.5, 0.0, 0.4234], ["N", 0.6667, 0.3333, 0.4234], ["N", 0.8333, 0.6667, 0.4234], ["N", 0.8333, 0.1667, 0.4234], ["Ga", 0.0, 0.5, 0.3811], ["Ga", 0.1667, 0.8333, 0.3811], ["Ga", 0.0, 0.0, 0.3811], ["Ga", 0.1667, 0.3333, 0.3811], ["Ga", 0.3333, 0.6667, 0.3811], ["Ga", 0.3333, 0.1667, 0.3811], ["Ga", 0.5, 0.5, 0.3811], ["Ga", 0.6667, 0.8333, 0.3811], ["Ga", 0.5, 0.0, 0.3811], ["Ga", 0.6667, 0.3333, 0.3811], ["Ga", 0.8333, 0.6667, 0.3811], ["Ga", 0.8333, 0.1667, 0.3811], ["N", 0.1667, 0.6667, 0.3673], ["N", 0.3333, 1.0, 0.3673], ["N", 0.1667, 0.1667, 0.3673], ["N", 0.3333, 0.5, 0.3673], ["N", 0.5, 0.8333, 0.3673], ["N", 0.5, 0.3333, 0.3673], ["N", 0.6667, 0.6667, 0.3673], ["N", 0.8333, 1.0, 0.3673], ["N", 0.6667, 0.1667, 0.3673], ["N", 0.8333, 0.5, 0.3673], ["N", 0.0, 0.8333, 0.3673], ["N", 1.0, 0.3333, 0.3673], ["H", 0.3333, 1.0, 0.3453], ["H", 0.1667, 0.1667, 0.3453], ["H", 0.3333, 0.5, 0.3453], ["H", 0.5, 0.8333, 0.3453], ["H", 0.6667, 0.6667, 0.3453], ["H", 0.6667, 0.1667, 0.3453], ["H", 0.8333, 0.5, 0.3453], ["H", 0.0, 0.8333, 0.3453], ["H", 1.0, 0.3333, 0.3453], ["Ga", 0.9995, 0.4996, 0.0009], ["Ga", 0.1709, 0.8368, 0.999], ["Ga", 0.001, 0.0001, 0.9991], ["Ga", 0.1696, 0.3335, 0.0027], ["Ga", 0.3286, 0.6642, 0.0013], ["Ga", 0.3359, 0.1695, 0.9971], ["Ga", 0.5002, 0.5019, 0.9981], ["Ga", 0.6652, 0.8327, 0.9997], ["Ga", 0.5029, 0.0035, 0.9998], ["Ga", 0.6675, 0.3347, 0.0012], ["Ga", 0.8368, 0.669, 0.9988], ["Ga", 0.8352, 0.1672, 0.0018], ["N", 0.1644, 0.668, 0.0142], ["N", 0.3366, 0.0043, 0.0132], ["N", 0.1683, 0.1647, 0.0133], ["N", 0.3373, 0.5019, 0.0148], ["N", 0.498, 0.8335, 0.0133], ["N", 0.5002, 0.3362, 0.0129], ["N", 0.6681, 0.6667, 0.0128], ["N", 0.8333, 0.9985, 0.0137], ["N", 0.6686, 0.1684, 0.0147], ["N", 0.8343, 0.5018, 0.0139], ["N", 0.0026, 0.8349, 0.0133], ["N", 0.0006, 0.3335, 0.0149], ["Ga", 0.1664, 0.6673, 0.056], ["Ga", 0.3337, 0.0009, 0.0553], ["Ga", 0.1672, 0.1654, 0.0555], ["Ga", 0.3349, 0.5007, 0.0563], ["Ga", 0.5, 0.8338, 0.0556], ["Ga", 0.4992, 0.3336, 0.0552], ["Ga", 0.6668, 0.6662, 0.0552], ["Ga", 0.8336, 0.9994, 0.0558], ["Ga", 0.6666, 0.1667, 0.0563], ["Ga", 0.8336, 0.5007, 0.0559], ["Ga", 0.0005, 0.8334, 0.0553], ["Ga", 0.9999, 0.3335, 0.0565], ["N", 0.0, 0.5, 0.0698], ["N", 0.1667, 0.8333, 0.0698], ["N", 0.0, 0.0, 0.0698], ["N", 0.1667, 0.3333, 0.0698], ["N", 0.3333, 0.6667, 0.0698], ["N", 0.3333, 0.1667, 0.0698], ["N", 0.5, 0.5, 0.0698], ["N", 0.6667, 0.8333, 0.0698], ["N", 0.5, 0.0, 0.0698], ["N", 0.6667, 0.3333, 0.0698], ["N", 0.8333, 0.6667, 0.0698], ["N", 0.8333, 0.1667, 0.0698], ["Ga", 0.0, 0.5, 0.112], ["Ga", 0.1667, 0.8333, 0.112], ["Ga", 0.0, 0.0, 0.112], ["Ga", 0.1667, 0.3333, 0.112], ["Ga", 0.3333, 0.6667, 0.112], ["Ga", 0.3333, 0.1667, 0.112], ["Ga", 0.5, 0.5, 0.112], ["Ga", 0.6667, 0.8333, 0.112], ["Ga", 0.5, 0.0, 0.112], ["Ga", 0.6667, 0.3333, 0.112], ["Ga", 0.8333, 0.6667, 0.112], ["Ga", 0.8333, 0.1667, 0.112], ["N", 0.1667, 0.6667, 0.1259], ["N", 0.3333, 1.0, 0.1259], ["N", 0.1667, 0.1667, 0.1259], ["N", 0.3333, 0.5, 0.1259], ["N", 0.5, 0.8333, 0.1259], ["N", 0.5, 0.3333, 0.1259], ["N", 0.6667, 0.6667, 0.1259], ["N", 0.8333, 1.0, 0.1259], ["N", 0.6667, 0.1667, 0.1259], ["N", 0.8333, 0.5, 0.1259], ["N", 0.0, 0.8333, 0.1259], ["N", 1.0, 0.3333, 0.1259], ["Ga", 0.1667, 0.6667, 0.1681], ["Ga", 0.3333, 1.0, 0.1681], ["Ga", 0.1667, 0.1667, 0.1681], ["Ga", 0.3333, 0.5, 0.1681], ["Ga", 0.5, 0.8333, 0.1681], ["Ga", 0.5, 0.3333, 0.1681], ["Ga", 0.6667, 0.6667, 0.1681], ["Ga", 0.8333, 1.0, 0.1681], ["Ga", 0.6667, 0.1667, 0.1681], ["Ga", 0.8333, 0.5, 0.1681], ["Ga", 0.0, 0.8333, 0.1681], ["Ga", 1.0, 0.3333, 0.1681], ["N", 0.0, 0.5, 0.1819], ["N", 0.1667, 0.8333, 0.1819], ["N", 0.0, 0.0, 0.1819], ["N", 0.1667, 0.3333, 0.1819], ["N", 0.3333, 0.6667, 0.1819], ["N", 0.3333, 0.1667, 0.1819], ["N", 0.5, 0.5, 0.1819], ["N", 0.6667, 0.8333, 0.1819], ["N", 0.5, 0.0, 0.1819], ["N", 0.6667, 0.3333, 0.1819], ["N", 0.8333, 0.6667, 0.1819], ["N", 0.8333, 0.1667, 0.1819], ["Ga", 0.0, 0.5, 0.2241], ["Ga", 0.1667, 0.8333, 0.2241], ["Ga", 0.0, 0.0, 0.2241], ["Ga", 0.1667, 0.3333, 0.2241], ["Ga", 0.3333, 0.6667, 0.2241], ["Ga", 0.3333, 0.1667, 0.2241], ["Ga", 0.5, 0.5, 0.2241], ["Ga", 0.6667, 0.8333, 0.2241], ["Ga", 0.5, 0.0, 0.2241], ["Ga", 0.6667, 0.3333, 0.2241], ["Ga", 0.8333, 0.6667, 0.2241], ["Ga", 0.8333, 0.1667, 0.2241], ["N", 0.1667, 0.6667, 0.2379], ["N", 0.3333, 1.0, 0.2379], ["N", 0.1667, 0.1667, 0.2379], ["N", 0.3333, 0.5, 0.2379], ["N", 0.5, 0.8333, 0.2379], ["N", 0.5, 0.3333, 0.2379], ["N", 0.6667, 0.6667, 0.2379], ["N", 0.8333, 1.0, 0.2379], ["N", 0.6667, 0.1667, 0.2379], ["N", 0.8333, 0.5, 0.2379], ["N", 0.0, 0.8333, 0.2379], ["N", 1.0, 0.3333, 0.2379], ["H", 0.3333, 1.0, 0.2599], ["H", 0.1667, 0.1667, 0.2599], ["H", 0.3333, 0.5, 0.2599], ["H", 0.5, 0.8333, 0.2599], ["H", 0.6667, 0.6667, 0.2599], ["H", 0.6667, 0.1667, 0.2599], ["H", 0.8333, 0.5, 0.2599], ["H", 0.0, 0.8333, 0.2599], ["H", 1.0, 0.3333, 0.2599], ["O", 0.6025, 0.2472, 0.7388], ["O", 0.6833, 0.6604, 0.8393], ["O", 0.4917, 0.9801, 0.6438], ["In", 0.4121, 0.8333, 0.7753], ["In", 0.0357, 0.7503, 0.8198], ["In", 0.0183, 0.8375, 0.9347], ["O", 0.6712, 0.4418, 0.7879], ["O", 0.9024, 0.3418, 0.7501], ["In", 0.6603, 0.6542, 0.6721], ["O", 0.8038, 0.8208, 0.7005], ["O", 0.2376, 0.6534, 0.7926], ["O", 0.0294, 0.201, 0.6943], ["In", 0.0432, 0.5145, 0.7722], ["In", 0.7202, 0.6861, 0.8835], ["O", 0.1071, 0.2061, 0.8648], ["O", 0.5216, 0.1914, 0.9131], ["O", 0.6461, 0.3316, 0.6446], ["In", 0.7369, 0.1764, 0.7231], ["Ti", 0.411, 0.1207, 0.734], ["O", 0.6815, 0.3357, 0.9611], ["O", 0.9336, 0.5371, 0.8104], ["O", 0.6791, 0.4986, 0.9047], ["O", 0.2919, 0.1064, 0.8489], ["O", 0.0597, 0.3586, 0.8015], ["In", 0.5062, 0.838, 0.6716], ["O", 0.0663, 0.3203, 0.9133], ["O", 0.6962, 0.0411, 0.913], ["In", 0.845, 0.5078, 0.9338], ["In", 0.3264, 0.9843, 0.6643], ["In", 0.8228, 0.4687, 0.6676], ["O", 0.4858, 0.4904, 0.6455], ["O", 0.9806, 0.9699, 0.6478], ["O", 0.8128, 0.2946, 0.8494], ["Ti", 0.5777, 0.9141, 0.8875], ["O", 0.1741, 0.3492, 0.9637], ["O", 0.8196, 0.1548, 0.9616], ["In", 0.471, 0.6719, 0.9382], ["In", 0.6408, 0.0429, 0.8224], ["In", 0.847, 0.0059, 0.6737], ["O", 0.3698, 0.3727, 0.8915], ["O", 0.0023, 0.4864, 0.9605], ["O", 0.4065, 0.4484, 0.8163], ["In", 0.6683, 0.2767, 0.8799], ["Ti", 0.4153, 0.5456, 0.7294], ["In", 0.9775, 0.2639, 0.8427], ["O", 0.4762, 0.7228, 0.7453], ["O", 0.3304, 0.1595, 0.6444], ["O", 0.1036, 0.8387, 0.7805], ["O", 0.3001, 0.6368, 0.962], ["O", 0.1461, 0.6676, 0.7384], ["O", 0.7518, 0.775, 0.7793], ["O", 0.726, 0.0345, 0.7547], ["O", 0.5732, 0.7436, 0.8993], ["Ti", 0.7484, 0.3778, 0.815], ["Ti", 0.9988, 0.3199, 0.6693], ["O", 0.1087, 0.8993, 0.7123], ["O", 0.0354, 0.1408, 0.7519], ["In", 0.4783, 0.3168, 0.6715], ["O", 0.4819, 0.6486, 0.6921], ["O", 0.9824, 0.4575, 0.6436], ["O", 0.5309, 0.0441, 0.8622], ["O", 0.3584, 0.6545, 0.6441], ["Ti", 0.1608, 0.6521, 0.6991], ["Ti", 0.6904, 0.1834, 0.9417], ["O", 0.397, 0.8624, 0.9051], ["In", 0.9066, 0.186, 0.7759], ["Ti", 0.3187, 0.4922, 0.6657], ["Ti", 0.1672, 0.2448, 0.7279], ["In", 0.3529, 0.0113, 0.9337], ["O", 0.5441, 0.5232, 0.7487], ["O", 0.8035, 0.3189, 0.9143], ["O", 0.7201, 0.2244, 0.7972], ["O", 0.203, 0.8005, 0.8506], ["O", 0.6049, 0.3454, 0.8439], ["O", 0.3786, 0.9582, 0.7476], ["In", 0.2613, 0.5095, 0.8145], ["Ti", 0.2048, 0.3875, 0.8881], ["O", 0.1768, 0.3573, 0.6438], ["Ti", 0.3557, 0.9822, 0.8443], ["O", 0.9634, 0.8687, 0.8404], ["O", 0.413, 0.9862, 0.8094], ["O", 0.1721, 0.4676, 0.8559], ["O", 0.2627, 0.564, 0.9096], ["In", 0.0826, 0.008, 0.8728], ["O", 0.1713, 0.4962, 0.6887], ["O", 0.5614, 0.845, 0.8048], ["O", 0.6513, 0.8277, 0.9599], ["O", 0.858, 0.6699, 0.9592], ["O", 0.8602, 0.0828, 0.816], ["O", 0.3511, 0.1817, 0.9574], ["O", 0.6892, 0.9302, 0.8577], ["O", 0.4966, 0.5098, 0.9574], ["In", 0.4091, 0.3233, 0.8496], ["O", 0.6703, 0.8288, 0.6467], ["O", 0.9973, 0.6362, 0.6885], ["O", 0.1498, 0.8353, 0.6442], ["O", 0.3469, 0.3869, 0.6961], ["O", 0.6758, 0.9877, 0.6977], ["O", 0.8801, 0.1713, 0.6443], ["In", 0.6963, 0.4634, 0.741], ["O", 0.9869, 0.9875, 0.9592], ["Ti", 0.059, 0.7829, 0.7439], ["In", 0.7038, 0.8477, 0.7401], ["In", 0.9947, 0.8213, 0.674], ["O", 0.2439, 0.4258, 0.7447], ["O", 0.1832, 0.9552, 0.904], ["In", 0.6013, 0.5803, 0.7957], ["Ti", 0.1389, 0.4599, 0.9433], ["O", 0.3163, 0.811, 0.6893], ["O", 0.6637, 0.4798, 0.6946], ["O", 0.5238, 0.0368, 0.9601], ["O", 0.2931, 0.1885, 0.7386], ["O", 0.0038, 0.6609, 0.9078], ["O", 0.888, 0.6358, 0.7455], ["In", 0.1971, 0.7172, 0.8934], ["In", 0.8226, 0.9803, 0.9367], ["O", 0.8867, 0.878, 0.9031], ["In", 0.7767, 0.8655, 0.8215], ["In", 0.4892, 0.3536, 0.9306], ["O", 0.4367, 0.1326, 0.6948], ["O", 0.1881, 0.8567, 0.9596], ["O", 0.8543, 0.3179, 0.6905], ["O", 0.8254, 0.6557, 0.6468]]}, "structure_after_r2scan": {"lattice_angstrom": [[9.567, 5.524, 0.0], [-9.567, 5.524, 0.0], [0.0, 0.0, 46.358]], "sites_fractional": [["Ga", 0.9997, 0.498, 0.6053], ["Ga", 0.1653, 0.8345, 0.605], ["Ga", 0.9984, 0.9991, 0.6074], ["Ga", 0.1663, 0.3352, 0.6038], ["Ga", 0.3356, 0.6685, 0.6046], ["Ga", 0.3323, 0.168, 0.6055], ["Ga", 0.4986, 0.5001, 0.6048], ["Ga", 0.6677, 0.8363, 0.6065], ["Ga", 0.5015, 0.0012, 0.6052], ["Ga", 0.6638, 0.3338, 0.6061], ["Ga", 0.8329, 0.6671, 0.6058], ["Ga", 0.8374, 0.1692, 0.6058], ["N", 0.1668, 0.667, 0.5922], ["N", 0.3339, 0.0013, 0.5915], ["N", 0.1637, 0.1657, 0.5923], ["N", 0.334, 0.5011, 0.5906], ["N", 0.5026, 0.8352, 0.5914], ["N", 0.4985, 0.3343, 0.5912], ["N", 0.6666, 0.6685, 0.5925], ["N", 0.8337, 0.0007, 0.5922], ["N", 0.6696, 0.1693, 0.5925], ["N", 0.833, 0.5009, 0.5921], ["N", 0.9978, 0.8336, 0.5917], ["N", 0.0002, 0.3338, 0.5905], ["Ga", 0.1666, 0.6666, 0.5496], ["Ga", 0.3336, 0.0003, 0.5495], ["Ga", 0.1659, 0.166, 0.5498], ["Ga", 0.3336, 0.5002, 0.5489], ["Ga", 0.5009, 0.8338, 0.5494], ["Ga", 0.4998, 0.3334, 0.5493], ["Ga", 0.6668, 0.6673, 0.5498], ["Ga", 0.8336, 0.0001, 0.5499], ["Ga", 0.6674, 0.1673, 0.5499], ["Ga", 0.8332, 0.5002, 0.5497], ["Ga", 0.9994, 0.8336, 0.5496], ["Ga", 0.9998, 0.3333, 0.5489], ["N", 0.0, 0.5, 0.5354], ["N", 0.1667, 0.8333, 0.5354], ["N", 0.0, 0.0, 0.5354], ["N", 0.1667, 0.3333, 0.5354], ["N", 0.3333, 0.6667, 0.5354], ["N", 0.3333, 0.1667, 0.5354], ["N", 0.5, 0.5, 0.5354], ["N", 0.6667, 0.8333, 0.5354], ["N", 0.5, 0.0, 0.5354], ["N", 0.6667, 0.3333, 0.5354], ["N", 0.8333, 0.6667, 0.5354], ["N", 0.8333, 0.1667, 0.5354], ["Ga", 0.0, 0.5, 0.4932], ["Ga", 0.1667, 0.8333, 0.4932], ["Ga", 0.0, 0.0, 0.4932], ["Ga", 0.1667, 0.3333, 0.4932], ["Ga", 0.3333, 0.6667, 0.4932], ["Ga", 0.3333, 0.1667, 0.4932], ["Ga", 0.5, 0.5, 0.4932], ["Ga", 0.6667, 0.8333, 0.4932], ["Ga", 0.5, 0.0, 0.4932], ["Ga", 0.6667, 0.3333, 0.4932], ["Ga", 0.8333, 0.6667, 0.4932], ["Ga", 0.8333, 0.1667, 0.4932], ["N", 0.1667, 0.6667, 0.4794], ["N", 0.3333, 1.0, 0.4794], ["N", 0.1667, 0.1667, 0.4794], ["N", 0.3333, 0.5, 0.4794], ["N", 0.5, 0.8333, 0.4794], ["N", 0.5, 0.3333, 0.4794], ["N", 0.6667, 0.6667, 0.4794], ["N", 0.8333, 1.0, 0.4794], ["N", 0.6667, 0.1667, 0.4794], ["N", 0.8333, 0.5, 0.4794], ["N", 0.0, 0.8333, 0.4794], ["N", 1.0, 0.3333, 0.4794], ["Ga", 0.1667, 0.6667, 0.4372], ["Ga", 0.3333, 1.0, 0.4372], ["Ga", 0.1667, 0.1667, 0.4372], ["Ga", 0.3333, 0.5, 0.4372], ["Ga", 0.5, 0.8333, 0.4372], ["Ga", 0.5, 0.3333, 0.4372], ["Ga", 0.6667, 0.6667, 0.4372], ["Ga", 0.8333, 1.0, 0.4372], ["Ga", 0.6667, 0.1667, 0.4372], ["Ga", 0.8333, 0.5, 0.4372], ["Ga", 0.0, 0.8333, 0.4372], ["Ga", 1.0, 0.3333, 0.4372], ["N", 0.0, 0.5, 0.4234], ["N", 0.1667, 0.8333, 0.4234], ["N", 0.0, 0.0, 0.4234], ["N", 0.1667, 0.3333, 0.4234], ["N", 0.3333, 0.6667, 0.4234], ["N", 0.3333, 0.1667, 0.4234], ["N", 0.5, 0.5, 0.4234], ["N", 0.6667, 0.8333, 0.4234], ["N", 0.5, 0.0, 0.4234], ["N", 0.6667, 0.3333, 0.4234], ["N", 0.8333, 0.6667, 0.4234], ["N", 0.8333, 0.1667, 0.4234], ["Ga", 0.0, 0.5, 0.3811], ["Ga", 0.1667, 0.8333, 0.3811], ["Ga", 0.0, 0.0, 0.3811], ["Ga", 0.1667, 0.3333, 0.3811], ["Ga", 0.3333, 0.6667, 0.3811], ["Ga", 0.3333, 0.1667, 0.3811], ["Ga", 0.5, 0.5, 0.3811], ["Ga", 0.6667, 0.8333, 0.3811], ["Ga", 0.5, 0.0, 0.3811], ["Ga", 0.6667, 0.3333, 0.3811], ["Ga", 0.8333, 0.6667, 0.3811], ["Ga", 0.8333, 0.1667, 0.3811], ["N", 0.1667, 0.6667, 0.3673], ["N", 0.3333, 1.0, 0.3673], ["N", 0.1667, 0.1667, 0.3673], ["N", 0.3333, 0.5, 0.3673], ["N", 0.5, 0.8333, 0.3673], ["N", 0.5, 0.3333, 0.3673], ["N", 0.6667, 0.6667, 0.3673], ["N", 0.8333, 1.0, 0.3673], ["N", 0.6667, 0.1667, 0.3673], ["N", 0.8333, 0.5, 0.3673], ["N", 0.0, 0.8333, 0.3673], ["N", 1.0, 0.3333, 0.3673], ["H", 0.3333, 1.0, 0.3453], ["H", 0.1667, 0.1667, 0.3453], ["H", 0.3333, 0.5, 0.3453], ["H", 0.5, 0.8333, 0.3453], ["H", 0.6667, 0.6667, 0.3453], ["H", 0.6667, 0.1667, 0.3453], ["H", 0.8333, 0.5, 0.3453], ["H", 0.0, 0.8333, 0.3453], ["H", 1.0, 0.3333, 0.3453], ["Ga", 0.0017, 0.5023, 0.0009], ["Ga", 0.1718, 0.8406, 0.999], ["Ga", 0.001, 0.0018, 0.9985], ["Ga", 0.1703, 0.3364, 0.0027], ["Ga", 0.3318, 0.6679, 0.0014], ["Ga", 0.3382, 0.1756, 0.9985], ["Ga", 0.5024, 0.5055, 0.9984], ["Ga", 0.6676, 0.8359, 0.9993], ["Ga", 0.5031, 0.0056, 0.9991], ["Ga", 0.6695, 0.337, 0.0006], ["Ga", 0.8393, 0.6717, 0.9983], ["Ga", 0.835, 0.1686, 0.001], ["N", 0.1668, 0.6714, 0.0139], ["N", 0.3383, 0.0078, 0.0131], ["N", 0.1681, 0.1671, 0.0133], ["N", 0.3386, 0.5044, 0.0148], ["N", 0.5007, 0.8372, 0.013], ["N", 0.5041, 0.3408, 0.0132], ["N", 0.6709, 0.6702, 0.0125], ["N", 0.8347, 0.0015, 0.0134], ["N", 0.6688, 0.1699, 0.0142], ["N", 0.8361, 0.5042, 0.0136], ["N", 0.0036, 0.8376, 0.0132], ["N", 0.0008, 0.335, 0.0145], ["Ga", 0.1666, 0.6678, 0.056], ["Ga", 0.3341, 0.0012, 0.0553], ["Ga", 0.1667, 0.1657, 0.0556], ["Ga", 0.335, 0.5009, 0.0564], ["Ga", 0.5005, 0.8344, 0.0556], ["Ga", 0.5002, 0.3345, 0.0555], ["Ga", 0.6673, 0.6668, 0.0551], ["Ga", 0.8338, 0.9999, 0.0557], ["Ga", 0.6665, 0.1668, 0.056], ["Ga", 0.8337, 0.501, 0.0558], ["Ga", 0.0004, 0.8338, 0.0553], ["Ga", 0.9997, 0.3334, 0.0564], ["N", 0.0, 0.5, 0.0698], ["N", 0.1667, 0.8333, 0.0698], ["N", 0.0, 0.0, 0.0698], ["N", 0.1667, 0.3333, 0.0698], ["N", 0.3333, 0.6667, 0.0698], ["N", 0.3333, 0.1667, 0.0698], ["N", 0.5, 0.5, 0.0698], ["N", 0.6667, 0.8333, 0.0698], ["N", 0.5, 0.0, 0.0698], ["N", 0.6667, 0.3333, 0.0698], ["N", 0.8333, 0.6667, 0.0698], ["N", 0.8333, 0.1667, 0.0698], ["Ga", 0.0, 0.5, 0.112], ["Ga", 0.1667, 0.8333, 0.112], ["Ga", 0.0, 0.0, 0.112], ["Ga", 0.1667, 0.3333, 0.112], ["Ga", 0.3333, 0.6667, 0.112], ["Ga", 0.3333, 0.1667, 0.112], ["Ga", 0.5, 0.5, 0.112], ["Ga", 0.6667, 0.8333, 0.112], ["Ga", 0.5, 0.0, 0.112], ["Ga", 0.6667, 0.3333, 0.112], ["Ga", 0.8333, 0.6667, 0.112], ["Ga", 0.8333, 0.1667, 0.112], ["N", 0.1667, 0.6667, 0.1259], ["N", 0.3333, 1.0, 0.1259], ["N", 0.1667, 0.1667, 0.1259], ["N", 0.3333, 0.5, 0.1259], ["N", 0.5, 0.8333, 0.1259], ["N", 0.5, 0.3333, 0.1259], ["N", 0.6667, 0.6667, 0.1259], ["N", 0.8333, 1.0, 0.1259], ["N", 0.6667, 0.1667, 0.1259], ["N", 0.8333, 0.5, 0.1259], ["N", 0.0, 0.8333, 0.1259], ["N", 1.0, 0.3333, 0.1259], ["Ga", 0.1667, 0.6667, 0.1681], ["Ga", 0.3333, 1.0, 0.1681], ["Ga", 0.1667, 0.1667, 0.1681], ["Ga", 0.3333, 0.5, 0.1681], ["Ga", 0.5, 0.8333, 0.1681], ["Ga", 0.5, 0.3333, 0.1681], ["Ga", 0.6667, 0.6667, 0.1681], ["Ga", 0.8333, 1.0, 0.1681], ["Ga", 0.6667, 0.1667, 0.1681], ["Ga", 0.8333, 0.5, 0.1681], ["Ga", 0.0, 0.8333, 0.1681], ["Ga", 1.0, 0.3333, 0.1681], ["N", 0.0, 0.5, 0.1819], ["N", 0.1667, 0.8333, 0.1819], ["N", 0.0, 0.0, 0.1819], ["N", 0.1667, 0.3333, 0.1819], ["N", 0.3333, 0.6667, 0.1819], ["N", 0.3333, 0.1667, 0.1819], ["N", 0.5, 0.5, 0.1819], ["N", 0.6667, 0.8333, 0.1819], ["N", 0.5, 0.0, 0.1819], ["N", 0.6667, 0.3333, 0.1819], ["N", 0.8333, 0.6667, 0.1819], ["N", 0.8333, 0.1667, 0.1819], ["Ga", 0.0, 0.5, 0.2241], ["Ga", 0.1667, 0.8333, 0.2241], ["Ga", 0.0, 0.0, 0.2241], ["Ga", 0.1667, 0.3333, 0.2241], ["Ga", 0.3333, 0.6667, 0.2241], ["Ga", 0.3333, 0.1667, 0.2241], ["Ga", 0.5, 0.5, 0.2241], ["Ga", 0.6667, 0.8333, 0.2241], ["Ga", 0.5, 0.0, 0.2241], ["Ga", 0.6667, 0.3333, 0.2241], ["Ga", 0.8333, 0.6667, 0.2241], ["Ga", 0.8333, 0.1667, 0.2241], ["N", 0.1667, 0.6667, 0.2379], ["N", 0.3333, 1.0, 0.2379], ["N", 0.1667, 0.1667, 0.2379], ["N", 0.3333, 0.5, 0.2379], ["N", 0.5, 0.8333, 0.2379], ["N", 0.5, 0.3333, 0.2379], ["N", 0.6667, 0.6667, 0.2379], ["N", 0.8333, 1.0, 0.2379], ["N", 0.6667, 0.1667, 0.2379], ["N", 0.8333, 0.5, 0.2379], ["N", 0.0, 0.8333, 0.2379], ["N", 1.0, 0.3333, 0.2379], ["H", 0.3333, 1.0, 0.2599], ["H", 0.1667, 0.1667, 0.2599], ["H", 0.3333, 0.5, 0.2599], ["H", 0.5, 0.8333, 0.2599], ["H", 0.6667, 0.6667, 0.2599], ["H", 0.6667, 0.1667, 0.2599], ["H", 0.8333, 0.5, 0.2599], ["H", 0.0, 0.8333, 0.2599], ["H", 1.0, 0.3333, 0.2599], ["O", 0.6116, 0.2755, 0.7407], ["O", 0.7168, 0.6929, 0.8386], ["O", 0.4962, 0.9935, 0.6448], ["In", 0.377, 0.8249, 0.7733], ["In", 0.0678, 0.7835, 0.8146], ["In", 0.0199, 0.8417, 0.933], ["O", 0.6509, 0.4758, 0.7903], ["O", 0.9183, 0.3491, 0.7503], ["In", 0.6649, 0.6673, 0.6727], ["O", 0.8103, 0.8328, 0.701], ["O", 0.195, 0.6858, 0.7959], ["O", 0.0372, 0.2156, 0.6934], ["In", 0.0177, 0.5324, 0.7722], ["In", 0.724, 0.6901, 0.8827], ["O", 0.1262, 0.2407, 0.8615], ["O", 0.5237, 0.1967, 0.9132], ["O", 0.6495, 0.3458, 0.6453], ["In", 0.7414, 0.1958, 0.7276], ["Ti", 0.4233, 0.1457, 0.7347], ["O", 0.6856, 0.3376, 0.9606], ["O", 0.9214, 0.5729, 0.8086], ["O", 0.689, 0.5104, 0.9058], ["O", 0.3173, 0.1154, 0.851], ["O", 0.0787, 0.3978, 0.8017], ["In", 0.5137, 0.8538, 0.6723], ["O", 0.079, 0.3393, 0.9125], ["O", 0.6944, 0.041, 0.9102], ["In", 0.857, 0.5132, 0.9332], ["In", 0.3291, 0.9971, 0.6659], ["In", 0.8226, 0.478, 0.6699], ["O", 0.487, 0.5013, 0.6457], ["O", 0.9842, 0.9813, 0.6474], ["O", 0.8468, 0.3727, 0.8513], ["Ti", 0.5872, 0.9224, 0.8808], ["O", 0.1783, 0.3579, 0.9636], ["O", 0.8135, 0.1528, 0.9608], ["In", 0.4827, 0.6783, 0.937], ["In", 0.6511, 0.0626, 0.814], ["In", 0.8563, 0.0184, 0.6755], ["O", 0.374, 0.3803, 0.893], ["O", 0.0105, 0.4928, 0.9606], ["O", 0.3952, 0.468, 0.8209], ["In", 0.6755, 0.2925, 0.8789], ["Ti", 0.4119, 0.5684, 0.7283], ["In", 0.988, 0.3122, 0.8422], ["O", 0.4641, 0.7485, 0.7416], ["O", 0.3328, 0.1692, 0.645], ["O", 0.1045, 0.8744, 0.7743], ["O", 0.3118, 0.647, 0.9619], ["O", 0.1598, 0.693, 0.7387], ["O", 0.7495, 0.813, 0.7802], ["O", 0.7227, 0.0575, 0.7637], ["O", 0.5826, 0.758, 0.897], ["Ti", 0.7429, 0.4209, 0.8168], ["Ti", 0.9964, 0.3299, 0.6693], ["O", 0.119, 0.9155, 0.7092], ["O", 0.0377, 0.1432, 0.7489], ["In", 0.4807, 0.3301, 0.6718], ["O", 0.4847, 0.6622, 0.6911], ["O", 0.9811, 0.4663, 0.6444], ["O", 0.5737, 0.0878, 0.8596], ["O", 0.3604, 0.667, 0.6441], ["Ti", 0.1684, 0.6682, 0.6993], ["Ti", 0.6867, 0.1826, 0.94], ["O", 0.3958, 0.8639, 0.8822], ["In", 0.9449, 0.2123, 0.7766], ["Ti", 0.3197, 0.5048, 0.6647], ["Ti", 0.1773, 0.2627, 0.7265], ["In", 0.347, 0.0343, 0.936], ["O", 0.5494, 0.5672, 0.748], ["O", 0.8047, 0.3203, 0.914], ["O", 0.7192, 0.2663, 0.8007], ["O", 0.1962, 0.8214, 0.8504], ["O", 0.6086, 0.3815, 0.8472], ["O", 0.399, 0.9891, 0.7497], ["In", 0.2786, 0.5692, 0.8161], ["Ti", 0.2173, 0.404, 0.8879], ["O", 0.1757, 0.369, 0.6435], ["Ti", 0.3778, 0.984, 0.8491], ["O", 0.008, 0.9196, 0.8351], ["O", 0.4291, 0.9699, 0.8126], ["O", 0.1798, 0.5137, 0.8585], ["O", 0.2852, 0.5788, 0.9103], ["In", 0.1073, 0.0354, 0.8711], ["O", 0.1768, 0.5117, 0.6891], ["O", 0.4733, 0.7438, 0.8029], ["O", 0.6554, 0.8337, 0.9593], ["O", 0.865, 0.6732, 0.9587], ["O", 0.8741, 0.118, 0.8173], ["O", 0.3583, 0.2023, 0.9591], ["O", 0.6693, 0.9246, 0.8468], ["O", 0.5038, 0.5183, 0.9577], ["In", 0.4028, 0.331, 0.8488], ["O", 0.6754, 0.8438, 0.6475], ["O", 0.0003, 0.6487, 0.6902], ["O", 0.1572, 0.8434, 0.6444], ["O", 0.3462, 0.3998, 0.6959], ["O", 0.6874, 0.0013, 0.7032], ["O", 0.8772, 0.1778, 0.6453], ["In", 0.6855, 0.4894, 0.744], ["O", 0.9829, 0.9875, 0.9586], ["Ti", 0.0552, 0.7952, 0.7403], ["In", 0.6948, 0.8743, 0.741], ["In", 0.9977, 0.83, 0.6719], ["O", 0.243, 0.4365, 0.7441], ["O", 0.186, 0.9886, 0.9064], ["In", 0.5826, 0.622, 0.7988], ["Ti", 0.1536, 0.4763, 0.9438], ["O", 0.3253, 0.827, 0.69], ["O", 0.6641, 0.4946, 0.6959], ["O", 0.5169, 0.0357, 0.9588], ["O", 0.3065, 0.2144, 0.7389], ["O", 0.0243, 0.6684, 0.9082], ["O", 0.8958, 0.6269, 0.7477], ["In", 0.1888, 0.6862, 0.8844], ["In", 0.8226, 0.9841, 0.9349], ["O", 0.8902, 0.8838, 0.9011], ["In", 0.8217, 0.8998, 0.8214], ["In", 0.4997, 0.3658, 0.9305], ["O", 0.4475, 0.1498, 0.6956], ["O", 0.1889, 0.868, 0.9597], ["O", 0.8539, 0.3248, 0.6919], ["O", 0.8272, 0.6631, 0.6469]]}, "definitions": "The barrier for holes is the channel's valence edge less the insulator's, and that for electrons is the insulator's conduction edge less the channel's. By our own rule, the glass's valence edge passes over one filled level for every 20 anions, which in oxides usually puts it 0.2 to 0.7 eV under the highest, and with nitrogen can put it further. Its conduction edge passes over up to as many empty levels that are spread over fewer than ten atoms.", "run_times": ["r²SCAN and HSE06 on the channel's crystal (4 atoms): 11 s on 16 vCPUs (Intel Xeon).", "melt, quench and vibrations of the glass with PET-MAD, 6 runs (114 atoms): 1,608 to 2,922 s each on 4 vCPUs (AMD EPYC, Intel Xeon).", "r²SCAN relaxation of the glass in the DFT code, 6 runs (114 atoms): 262 to 987 s each on 16 vCPUs (AMD EPYC, Intel Xeon).", "levels of the glass in the DFT code, once with HSE06 and twice with dielectric-dependent PBE0, 6 runs (114 atoms): 445 to 1,328 s each on 16 vCPUs (AMD EPYC, Intel Xeon).", "melt and quench of the insulator on the channel with PET-MAD, 10 runs (291 atoms): 790 to 1,537 s each on 16 vCPUs (AMD EPYC, Intel Xeon).", "r²SCAN relaxation of the stack in the DFT code, 10 runs (381 atoms): 541 to 957 s each on 16 vCPUs (AMD EPYC, Intel Xeon)."]}